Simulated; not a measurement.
{"formula": "SrAg2GeSe2S2", "space_group": "C2", "property": "Raman spectrum", "method": {"name": "harmonic modes at Γ, from force constants, Born charges and Raman tensors by perturbation theory in r²SCAN, with Placzek's formula for a powder's areas at 532 nm and 300 K, off resonance", "program": "The DFT code, with our own scripts for the modes, their symmetries and their areas", "known_error": "In our tests on 40 insulators, half of 110 measured Raman lines were met within 1.4%, and nine in ten within 7%."}, "notes": ["Strongest means of largest area. Widths aren't calculated, and a narrow line may stand taller.", "Only a few kinds of bond are examined in naming a mode's motion, so it may also stretch others.", "Stability away from Γ wasn't calculated.", "The remaining notes are on the crystal's structure and ground state.", "r²SCAN puts Cu's and Ag's filled d levels too high, so such a compound's gap is typically 0.6 to 1.1 eV too narrow, and can close."], "caution": "Some of these results are doubtful; see the notes after them.", "values": {"lines_allowed_by_symmetry": 21, "strongest_line_cm-1": null, "strongest_line_percent_of_area": null, "strongest_line_efficiency_1e-9_per_cm_per_sr": null, "total_efficiency_1e-9_per_cm_per_sr": null, "lines": [{"frequency_cm-1": 44, "symmetry": "B", "area_percent_of_strongest": null, "kinetic_energy_and_motion": "Ag 48%, Se 27%, Sr 17%"}, {"frequency_cm-1": 48, "symmetry": "B", "area_percent_of_strongest": null, "kinetic_energy_and_motion": "Ag 60%"}, {"frequency_cm-1": 48, "symmetry": "A", "area_percent_of_strongest": null, "kinetic_energy_and_motion": "Ag 43%, Sr 38%"}, {"frequency_cm-1": 56, "symmetry": "A", "area_percent_of_strongest": null, "kinetic_energy_and_motion": "Ag 70%, Sr 15%"}, {"frequency_cm-1": 61, "symmetry": "A", "area_percent_of_strongest": null, "kinetic_energy_and_motion": "Ag 88%"}, {"frequency_cm-1": 70, "symmetry": "B", "area_percent_of_strongest": null, "kinetic_energy_and_motion": "Sr 63%"}, {"frequency_cm-1": 87, "symmetry": "B", "area_percent_of_strongest": null, "kinetic_energy_and_motion": "Ag 68%, Se 16%"}, {"frequency_cm-1": 101, "symmetry": "A", "area_percent_of_strongest": null, "kinetic_energy_and_motion": "Se 45%, Sr 25%, S 18%"}, {"frequency_cm-1": 116, "symmetry": "B", "area_percent_of_strongest": null, "kinetic_energy_and_motion": "Sr 58%, Ge 21%"}, {"frequency_cm-1": 129, "symmetry": "B", "area_percent_of_strongest": null, "kinetic_energy_and_motion": "Se 37%, S 33%"}, {"frequency_cm-1": 132, "symmetry": "A", "area_percent_of_strongest": null, "kinetic_energy_and_motion": "Se 52%, Ag 16%, S 16%"}, {"frequency_cm-1": 148, "symmetry": "A", "area_percent_of_strongest": null, "kinetic_energy_and_motion": "S 57%, Se 33%"}, {"frequency_cm-1": 162, "symmetry": "B", "area_percent_of_strongest": null, "kinetic_energy_and_motion": "Se 60%, Ag 17%, S 16%"}, {"frequency_cm-1": 164, "symmetry": "A", "area_percent_of_strongest": null, "kinetic_energy_and_motion": "Se 54%, Ag 28%, S 17%"}, {"frequency_cm-1": 174, "symmetry": "B", "area_percent_of_strongest": null, "kinetic_energy_and_motion": "S 45%, Se 33%, Ge 16%"}, {"frequency_cm-1": 242, "symmetry": "A", "area_percent_of_strongest": null, "kinetic_energy_and_motion": "Se 56%, Ge 31%; stretches Ge–Se"}, {"frequency_cm-1": 252, "symmetry": "A", "area_percent_of_strongest": null, "kinetic_energy_and_motion": "S 84%"}, {"frequency_cm-1": 254, "symmetry": "B", "area_percent_of_strongest": null, "kinetic_energy_and_motion": "S 76%"}, {"frequency_cm-1": 275, "symmetry": "B", "area_percent_of_strongest": null, "kinetic_energy_and_motion": "Ge 56%, Se 41%; stretches Ge–Se"}, {"frequency_cm-1": 369, "symmetry": "A", "area_percent_of_strongest": null, "kinetic_energy_and_motion": "S 79%, Ge 20%; stretches Ge–S"}, {"frequency_cm-1": 380, "symmetry": "B", "area_percent_of_strongest": null, "kinetic_energy_and_motion": "S 69%, Ge 30%; stretches Ge–S"}], "optical_modes_by_where_symmetry_allows_them": {"Raman and infrared": "10A + 11B"}, "mean_electronic_permittivity": 6.59}, "structure": {"cell": {"a": 10.481, "b": 6.945, "c": 7.131, "beta": 131.74}, "sites": [["Ag", "4c", 0.1929, 0, 0.6766], ["Sr", "2a", 0, 1.0054, 0], ["Ge", "2b", 0, 0.4947, 0.5], ["Se", "4c", 0.1655, 0.6952, 0.8589], ["S", "4c", 0.1682, 0.3133, 0.4857]], "relaxed_in": "r²SCAN", "starting_structure": "a calculated one from the Open Quantum Materials Database"}, "ground_state": {"method": "r²SCAN", "program": "dft", "energy_above_hull_meV_per_atom": 7, "magnetic_order": "none"}, "notes_on_the_results": {"notes": ["In r²SCAN the least direct gap is only 0.67 eV, under our limit of 0.7 eV, below which a response of third order depends strongly on the gap, and may not be converged. So the lines' areas are unsettled, and nothing that rests on them counts as a value.", "Its lines under 50 cm⁻¹ aren't counted among the strongest, in the shares or in the efficiencies. They lie close to the laser's own line, and their areas go nearly as the inverse square of an unsure frequency. As calculated, and in percent of the strongest line above 50 cm⁻¹, those areas are 6 at 44, 4 at 48 and 6 at 48 cm⁻¹.", "By the unsettled areas, the line of largest area above 50 cm⁻¹, at 242 cm⁻¹ and of symmetry A, has an efficiency of 3212 × 10⁻⁹ per cm and steradian, and 35% of the area of all the transverse lines above 50 cm⁻¹. Together, they have 9070 × 10⁻⁹ per cm and steradian.", "In the vibration at 242 cm⁻¹, with the largest move of an atom taken as 0.1 Å, the first-order changes of length include +0.15 Å for Ge–Se (2.36 Å long), −0.05 to 0.00 Å for Ag–S (2.49 to 2.72 Å long, and changing most at 2.72), −0.04 to −0.02 Å for Ag–Se (2.60 to 2.91 Å long, and changing most at 2.91), −0.02 to −0.01 Å for Sr–S (3.22 to 3.40 Å long) and −0.05 to +0.01 Å for Sr–Se (3.22 to 3.31 Å long, and changing most at 3.31).", "With a least direct gap of only 0.67 eV in r²SCAN, the Raman strengths are rough, and in our test a gap of 1.2 eV gave ZnO the wrong strongest line. They grow fast as a gap narrows, so any error in the gap shows in them, and a laser of 2.33 eV that is near the real gap, or above it, gives other strengths, by resonance.", "Polar modes are given at their transverse frequencies, with only the Raman area that is scattered within about 15 cm⁻¹ of those. Their longitudinal and oblique waves scatter at other frequencies, up to 398 cm⁻¹, and are left out of the lines, the total and the shares."]}, "run_times": {"this_property": ["r²SCAN DFPT Γ-point phonons, permittivity and Born charges with their ground state (8 atoms, 192 k-points, 726-point k-mesh for the density and further k-points of its own for the field's response): 3.7 min on 16 vCPUs (Intel Xeon).", "r²SCAN DFPT Raman tensors and χ⁽²⁾ with their ground state (8 atoms, 4×4×4 k-mesh, 900-point k-mesh for the density and further k-points of its own for the field's response): 24 min on 16 vCPUs (AMD EPYC).", "Together these used 7.5 vCPU-hours."]}}